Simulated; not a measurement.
{"formula": "K3Pu2ZrSe6", "space_group": "C2/m", "property": "electric field gradients and quadrupole couplings", "method": {"name": "r²SCAN+rVV10", "program": "dft", "known_error": "In our tests on 74 crystals, none a known magnet or with a U, 83 quadrupole couplings lay typically 10% from the measured ones, but small ones can be far off, and in four salts with nearly degenerate d orbitals Fe's Mössbauer splittings were mostly 1.6 to 3 times too large."}, "notes": ["The gradients are for atoms at rest. Vzz is the tensor's principal value of largest size. A coupling is the size of eQVzz/h, for the isotope's tabulated quadrupole moment Q (Stone, IAEA, INDC(NDS)-0833, 2021). A site's number counts its element's sites in the structure's order.", "Spin–orbit coupling is left out, which can move the gradients at and beside Pu. In our tests it moved some heavy elements' by next to nothing, and Bi's in Bi₂Se₃ by over half.", "The gradients are those of the magnetic state, whose order, uneven filling of the orbitals or slight distortion can give a site a gradient or an asymmetry that the structure's symmetry forbids. Where it makes a site's atoms differ, the largest is given. An NQR line leaves out the hyperfine field of that order, which would split it.", "The remaining notes are on the crystal's structure and ground state.", "A partly filled 5f shell has several states in r²SCAN, and a calculation can end in one that is up to 0.1 eV per atom above the lowest, with another gap and another ranking of the magnetic orders. In our tests, r²SCAN's volumes for metals with moments on plutonium ran from 6% too small to 10% too large.", "The ground state's moments on plutonium are the spins alone, without the orbital moments that spin–orbit coupling brings. The real moments on plutonium, and their order, may be quite different, and in many such metals they vanish.", "DFT can miss strong correlation in the 5f bands of plutonium, so the real states at the Fermi level may be quite different.", "r²SCAN+rVV10 can give a metal moments that are too large, or that the real one lacks, and can choose the wrong order."], "caution": "Some of these results are doubtful; see the notes after them.", "values": {"sites": {"K1": {"Vzz_1e21_V_per_m2": -1.7, "asymmetry": 0.42, "Vzz_axis": "at 40° to its shortest bond (to Se)", "isotope": "39K", "quadrupole_coupling_size_MHz": 2.47, "highest_NQR_line_MHz": 1.27}, "K2": {"Vzz_1e21_V_per_m2": -1.53, "asymmetry": 0.03, "Vzz_axis": "at 34° to its shortest bond (to Se)", "isotope": "39K", "quadrupole_coupling_size_MHz": 2.23, "highest_NQR_line_MHz": 1.12}, "Pu": {"Vzz_1e21_V_per_m2": null}, "Zr": {"Vzz_1e21_V_per_m2": 1.09, "asymmetry": 0.45, "isotope": "91Zr", "quadrupole_coupling_size_MHz": 4.62, "highest_NQR_line_MHz": 1.34}, "Se1": {"Vzz_1e21_V_per_m2": 5.36, "asymmetry": 0.28}, "Se2": {"Vzz_1e21_V_per_m2": 4.47, "asymmetry": 0.11}}}, "structure": {"cell": {"a": 7.198, "b": 12.627, "c": 7.925, "beta": 108.01}, "sites": [["K", "2a", 0, 0, 0], ["K", "4g", 0, 0.3288, 0], ["Pu", "4h", 0, 0.1657, 0.5], ["Zr", "2d", 0, 0.5, 0.5], ["Se", "4i", 0.2545, 0, 0.7093], ["Se", "8j", 0.2255, 0.3437, 0.7072]], "relaxed_in": "r²SCAN+rVV10", "starting_structure": "a calculated one from the Alexandria database"}, "ground_state": {"method": "r²SCAN+rVV10", "program": "dft", "energy_above_hull_meV_per_atom": 9, "magnetic_order": "ferromagnetic", "kind_of_order_is_decided_in_this_method": false}, "notes_on_the_results": {"notes": ["In 10²¹ V/m², Vzz comes out as +13.4 (asymmetry 0.34) at Pu. That isn't given as a value, since the f shell may be partly filled, and this calculation can't be relied on for which of its orbitals are filled.", "At Zr, Se1 and Se2, a coarser mesh of k-points may change the gradient by up to a quarter, or by 0.04 × 10²¹ V/m² where it is small.", "The remaining notes are on the crystal's structure and ground state.", "The magnetic order is undecided, since the lowest states are too close to rank with confidence."]}, "run_times": {"this_property": ["r²SCAN+rVV10 single point with electric field gradients, 2 runs (12 atoms, spin-polarised): 1.7 min (294 k-points) and 3.0 min (525 k-points) on 16 vCPUs."]}}